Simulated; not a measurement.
{"formula": "W2C", "space_group": "P-31m", "property": "relaxed structure and formation energy", "method": {"name": "r²SCAN", "program": "our DFT code", "known_error": "On alloys and other crystals with few anions or none in our tests, it missed measured formation enthalpies by 0.05 eV per atom and volumes by 1.5% on average. Its competing phases and elements may have used one too. Put on one zero, their energies agreed within 0.13 meV per atom in nine of ten, but about one magnetic run in fifty ended in another state."}, "notes": ["A learned potential took the relaxation's first steps, and DFT finished it. No distortion of lower symmetry was looked for, except any that an order of spins or orbitals brings, so the crystal may be unstable against one.", "The values with spin–orbit coupling rest on a further run, with no atom moved. All the others leave it out. In our tests on six compounds, our DFT code and VASP differed by 0.01 eV per atom on average in the coupling's effect on the formation energy.", "The hull is built from a list of measured and predicted phases of these elements, in the same method. Most of those were relaxed by a learned potential and then loosely by DFT, which in a few left the potential's cell as it was.", "In our tests the cohesive energies of 22 transition metals missed by 0.4 eV per atom on average, and a compound carries its elements' errors in proportion.", "The states at the Fermi level are averaged over about 0.1 eV.", "A label such as C1 counts that element's sites, in the structure's order.", "The formation energy is relative to bcc W and graphite.", "The relaxed crystal is itself among the listed phases, one from the Materials Project."], "values": {"formation_energy_eV_per_atom": 0.008, "energy_above_hull_meV_per_atom": 127, "cohesive_energy_eV_per_atom": 7.84, "band_gap_eV": 0.0, "states_at_fermi_level_per_eV_per_atom": 0.54, "unenhanced_sommerfeld_coefficient_mJ_per_K2_per_mol_of_atoms": 1.28, "density_g_per_cm3": 16.85, "volume_Å3_per_atom": 12.47, "magnetic_order": "none", "formation_energy_with_spin_orbit_eV_per_atom": 0.03, "band_gap_with_spin_orbit_eV": 0.0, "states_at_fermi_level_with_spin_orbit_per_eV_per_atom": 0.54, "dimensions_of_bonding": 3, "is_polar": false, "nearest_neighbours_Å": {"W–C": 2.1}, "neighbours": {"W": "3 C (1 at 2.10 and 2 at 2.12 Å) and 12 W at 2.92 to 3.02 Å", "C1": "6 W at 2.10 Å [CW₆ octahedron]", "C2": "6 W at 2.12 Å [CW₆ octahedron]"}, "lowest_mixture_of_other_formulas": [{"formula": "WC", "space_group": "P-6m2", "share_of_atoms": 0.667, "formation_energy_eV_per_atom": -0.177, "structure_is_from": "the Materials Project"}, {"formula": "W", "share_of_atoms": 0.333}], "energy_above_that_mixture_meV_per_atom": 127}, "measured": ["Measured on W2C (orthorhombic, Pbcn): band gap 0 eV (metallic, no gap).", "Measured on W2C (hexagonal): cohesive energy 8.44 eV per atom (atomization energy from thermochemical data at 298 K).", "Measured on W2C (hexagonal): density 17.15 g/cm³ (X-ray).", "Measured on W2C (phase not stated): density 17.15 g/cm³ (given as specific gravity).", "Measured on W2C (hexagonal): density 17.2 g/cm³ (theoretical density).", "Measured on W2C (hexagonal): formation enthalpy -26.4 kJ/mol (298 K).", "Measured on W2C (P-3m1): formation enthalpy -26.4 kJ/mol (298 K).", "Measured on W2C (phase not stated): formation enthalpy -6.3 kcal/mol, or -0.0911 eV/atom (298 K, combustion calorimetry)."], "structure": {"cell": {"a": 5.226, "c": 4.744}, "sites": [["W", "6k", 0.3321, 0, 0.2476], ["C", "1a", 0, 0, 0], ["C", "2d", "1/3", "2/3", 0.5]], "relaxed_in": "r²SCAN", "before_relaxation": {"source": "a calculated one from the Open Quantum Materials Database", "space_group": "P-31m", "cell": {"a": 5.252, "c": 4.779}, "sites": [["W", "6k", 0.3319, 0, 0.2478], ["C", "1a", 0, 0, 0], ["C", "2d", "1/3", "2/3", 0.5]]}}, "notes_on_the_results": {"notes": ["Through its 3 C, W shares an edge with 1 W, and corners with 13 W (W–C–W 88 to 180°).", "Another structure of this formula, one from the Materials Project in space group Pbcn, lies 16 meV per atom below the crystal. That structure has a formation energy of −0.007 eV per atom and 12.4 Å³ per atom, and is listed with 12 atoms in its primitive cell. On its own mesh of k-points, that structure's gap is zero in r²SCAN. The Materials Project or the COD lists a sample in that space group.", "No lower state came from starting with parallel spins."]}, "run_times": {"relaxation_and_ground_state": ["Our DFT code, r²SCAN single point, 5 runs (9 atoms): from 6 s (96 k-points, spin-polarised) to 13 s (1,100 k-points) on 4 vCPUs (AMD EPYC), summing to 44 s.", "Our DFT code, r²SCAN relaxation, 2 runs (9 atoms, 5 steps): 7 s (392 k-points) and 10 s (1,100 k-points) on 16 vCPUs (AMD EPYC).", "Our DFT code, r²SCAN single point with band energies (9 atoms, 576 k-points, bands at 266 k-points): 7 s on 16 vCPUs (AMD EPYC).", "Our DFT code, r²SCAN single point with density of states (9 atoms, 6×6×6 k-mesh, 12×12×12 k-mesh for the density of states): 9 s on 4 vCPUs (AMD EPYC).", "Our DFT code, r²SCAN+SOC single point with density of states (9 atoms, 6×6×6 k-mesh, 12×12×12 k-mesh for the density of states): 14 s on 16 vCPUs (AMD EPYC).", "Together these used 14 vCPU-minutes."]}}